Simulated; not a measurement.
{"formula": "Mg2Rh2Si", "space_group": "P4/mbm", "property": "plasma frequency and Fermi velocity", "method": {"name": "r²SCAN", "program": "The DFT code and BoltzTraP2 26.3.1", "known_error": "In our tests on 28 metals, its plasma frequencies missed the measured ones by 13% in the median and were mostly too high, most of all in the magnets Fe and FeSn, at 1.7 and 2.6 times the measured."}, "notes": ["BoltzTraP2 interpolated the bands from 2046 irreducible k-points. The sums over the Fermi surface are at 300 K, without spin–orbit coupling. The plasma frequency is Drude's, unscreened. All electrons are taken to have one mean free path λ, which isn't calculated. Correlations that make electrons heavier are left out."], "structure": {"cell": {"a": 6.091, "c": 4.291}, "sites": [["Mg", "4g", 0.1643, 0.6643, 0], ["Rh", "4h", 0.3474, 0.8474, 0.5], ["Si", "2b", 0, 0, 0.5]], "relaxed_in": "r²SCAN", "starting_structure": "a calculated one from the Open Quantum Materials Database"}, "values": {"plasma_frequency_eV": 4.87, "rms_fermi_velocity_1e5_m_per_s": 5.83, "resistivity_times_mean_free_path_1e-16_ohm_m2": 13.3, "lowest_plasma_frequency_eV": 3.75, "highest_plasma_frequency_eV": 6.56, "resistivity_times_mean_free_path_along_best_axis_1e-16_ohm_m2": 7.72, "resistivity_times_mean_free_path_along_worst_axis_1e-16_ohm_m2": 20.8}, "ground_state": {"method": "r²SCAN", "program": "dft", "energy_above_hull_meV_per_atom": 12, "magnetic_order": "none"}, "notes_on_the_results": {"notes": ["The plasma frequency is 3.75 eV in the ab plane and 6.56 along c, with a root mean square of 4.87. On their own k-mesh, these sums have 0.43 states per eV and atom at the Fermi level.", "The resistivity times λ is 20.8 × 10⁻¹⁶ Ω m² in the ab plane and 7.72 along c, with a harmonic mean of 13.3."]}, "run_times": {"this_property": ["r²SCAN single point with band energies (10 atoms, 300 k-points, bands at 60 k-points): 13 s on 4 vCPUs (AMD EPYC).", "r²SCAN single point with band energies, 9 runs (10 atoms, 300 k-points): from 8 s (bands at 135 k-points) to 20 s (bands at 1,023 k-points) on 16 vCPUs (AMD EPYC), summing to 1.9 min.", "BoltzTraP2, band interpolation and Boltzmann transport, 5 runs (10 atoms, 5 bands): from 5 s (60 irreducible k-points) to 34 s (2,046 irreducible k-points) on 4 vCPUs (AMD EPYC), summing to 60 s.", "Together these used 36 vCPU-minutes."]}}